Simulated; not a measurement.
{"formula": "Ti2Co2In", "space_group": "Cmmm", "property": "pair of antisites", "of": {"defect": "In and Ti on each other's sites", "charge": 0}, "method": {"name": "r²SCAN supercell, relaxed in a fixed cell", "program": "dft", "known_error": "It wasn't checked against measurement; in our tests larger cells changed it by up to 0.52 eV, and may change it by more where the two atoms aren't neighbours or leave their sites."}, "notes": ["Two nearby atoms of unlike elements, from among Co, In and Ti, were exchanged in an antiferromagnetic supercell of 80 atoms that repeats every 9.8 Å, and all atoms were relaxed in the fixed cell.", "The remaining notes are on the crystal's structure and ground state.", "r²SCAN puts the magnetic metals Cr, Fe and Co too low in energy beside many of their compounds, so one that has been made can seem unstable, most of all where that element is among its competing phases.", "r²SCAN can give a metal moments that are too large, or that the real one lacks, and can choose the wrong order."], "caution": "The crystal's structure or ground state is in some doubt; see the notes after the results.", "values": {"energy_to_exchange_two_nearby_atoms_eV": 1.67}, "structure": {"cell": {"a": 3.879, "b": 13.448, "c": 2.966}, "sites": [["Ti", "4i", 0, 0.1562, 0], ["Co", "4j", 0, 0.3098, 0.5], ["In", "2c", 0.5, 0, 0.5]], "relaxed_in": "r²SCAN", "starting_structure": "a calculated one from the Alexandria database"}, "ground_state": {"method": "r²SCAN", "program": "dft", "energy_above_hull_meV_per_atom": 118, "magnetic_order": "antiferromagnetic"}, "notes_on_the_results": {"notes": ["The cheapest pair is In–Ti (3.22 Å), whose exchange takes 1.67 eV.", "The mean distance to the atoms that were nearest to each site goes from 2.56 to 2.44 Å with Ti on In's site (2 Co) and from 2.50 to 2.65 Å with In on Ti's site (6 Co, which end at 2.58 to 2.78 Å).", "The exchanged atoms' moments: Ti +0.6 μB, against +0.1 on its own site. Each is counted in a sphere whose size follows the atom's shortest bond, so part of a change can come from that. It has a net moment of 0.69 μB.", "A learned potential (PET-OMat) gave DFT its first guesses, and found no other low minimum by pushing the atoms around this pair, leaving aside any in which it goes back. Also relaxed: Co–Ti (2.54 Å), 0.41 eV higher; Co–Ti (2.48 Å), 0.52 eV higher; Co–In (2.56 Å), 0.67 eV higher. That comparison is only on the relaxation's coarser k-points.", "The remaining notes are on the crystal's structure and ground state.", "Another structure of this formula, one built by analogy with a form of Ti₂Ni₂In, in space group P4/mbm, lies 23 meV per atom below the crystal."]}, "run_times": {"this_property": ["The learned potential PET-OMat, relaxations of a supercell with an antisite pair (80 atoms, 4 defect positions): 42 s on 16 vCPUs (AMD EPYC).", "r²SCAN relaxation in a fixed cell, 7 runs (80 atoms, 16 k-points, spin-polarised): from 2.4 min (6 steps) to 10 min (9 steps) on 16 vCPUs, summing to 39 min.", "r²SCAN single point, 9 runs (spin-polarised): from 23 s (10 atoms, 1,024 k-points) to 8.5 min (80 atoms, 16 k-points) on 16 vCPUs, summing to 33 min.", "r²SCAN single point (10 atoms, 128 k-points, spin-polarised): 13 s on 4 vCPUs (AMD EPYC).", "r²SCAN single point (80 atoms, 128 k-points, spin-polarised): 18 min on 32 vCPUs (Intel Xeon).", "Together these used 29 vCPU-hours.", "Its runs, timed or not, include those on the perfect crystal."]}}